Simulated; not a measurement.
{"formula": "Ba4InO", "space_group": "I4_1/a", "property": "plasma frequency and Fermi velocity", "method": {"name": "r²SCAN", "program": "The DFT code and BoltzTraP2 26.3.1", "known_error": "In our tests on 28 metals, its plasma frequencies missed the measured ones by 13% in the median and were mostly too high, most of all in the magnets Fe and FeSn, at 1.7 and 2.6 times the measured."}, "notes": ["BoltzTraP2 interpolated the bands from 1244 irreducible k-points. The sums over the Fermi surface are at 300 K, without spin–orbit coupling. The plasma frequency is Drude's, unscreened. All electrons are taken to have one mean free path λ, which isn't calculated. Correlations that make electrons heavier are left out.", "These are the figures of the magnetic order that is given, and can change much with that order.", "The remaining notes are on the crystal's structure and ground state.", "r²SCAN can give a metal moments that are too large, or that the real one lacks, and can choose the wrong order."], "structure": {"origin_choice": 2, "cell": {"a": 7.616, "c": 18.415}, "sites": [["Ba", "16f", 0.1312, 0.0042, 0.3044], ["In", "4a", 0, 0.25, 0.125], ["O", "4b", 0, 0.25, 0.625]], "relaxed_in": "r²SCAN", "starting_structure": "a calculated one from the Alexandria database"}, "values": {"plasma_frequency_eV": 1.21, "rms_fermi_velocity_1e5_m_per_s": 1.91, "resistivity_times_mean_free_path_1e-16_ohm_m2": 76.1, "lowest_plasma_frequency_eV": 0.93, "highest_plasma_frequency_eV": 1.33, "resistivity_times_mean_free_path_along_best_axis_1e-16_ohm_m2": 64.2, "resistivity_times_mean_free_path_along_worst_axis_1e-16_ohm_m2": 121, "spin_polarisation_of_current_percent": 42}, "ground_state": {"method": "r²SCAN", "program": "dft", "energy_above_hull_meV_per_atom": 82, "magnetic_order": "ferromagnetic", "kind_of_order_is_decided_in_this_method": false}, "notes_on_the_results": {"notes": ["The plasma frequency is 1.33 eV in the ab plane and 0.93 along c, with a root mean square of 1.21.", "The resistivity times λ is 64.2 × 10⁻¹⁶ Ω m² in the ab plane and 121 along c, with a harmonic mean of 76.1.", "The mean plasma frequency is 1.02 eV for the majority spin and 0.65 eV for the minority spin, which add in squares. In these sums the two spins have 0.66 and 0.03 states per eV and atom, with root-mean-square velocities of 1.64 and 5.00 × 10⁵ m/s. With one relaxation time, the current's spin polarisation is 42%, in favour of the majority spin.", "The remaining notes are on the crystal's structure and ground state.", "Another structure of this formula, one from Alexandria in space group Cmcm, lies 53 meV per atom below the crystal."]}, "run_times": {"this_property": ["r²SCAN single point with band energies, 10 runs (12 atoms, 200 k-points, spin-polarised): from 30 s (bands at 26 k-points) to 1.8 min (bands at 622 k-points) on 16 vCPUs (AMD EPYC), summing to 12 min.", "BoltzTraP2, band interpolation and Boltzmann transport, 5 runs (12 atoms, 14 bands): from 3 s (26 irreducible k-points) to 10 s (1,244 irreducible k-points) on 4 vCPUs (Intel Xeon), summing to 23 s.", "Together these used 3.3 vCPU-hours."]}}